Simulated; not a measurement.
{"formula": "La2RuAuN", "space_group": "P4/mmm", "property": "Mössbauer parameters", "of": {"nucleus": "197Au"}, "method": {"name": "r²SCAN", "program": "dft", "known_error": "Those of linear gold(I) were 11 to 38% too small, and those of square-planar gold(III) up to 1.9 mm/s off, most of all where the measured one is near zero."}, "notes": ["Spin–orbit coupling is left out, which can move the gradients at and beside Au. In our tests it moved some heavy elements' by next to nothing, and Bi's in Bi₂Se₃ by over half.", "The line was fitted to shifts from −1.47 to +2.45 mm/s, so one outside that range may be further off."], "structure": {"cell": {"a": 5.275, "c": 3.838}, "sites": [["La", "2e", 0, 0.5, 0.5], ["Ru", "1a", 0, 0, 0], ["Au", "1c", 0.5, 0.5, 0], ["N", "1b", 0, 0, 0.5]], "relaxed_in": "r²SCAN", "starting_structure": "a calculated one from the Alexandria database"}, "values": {"sites": {"Au": {"isomer_shift_mm_per_s": null, "quadrupole_splitting_mm_per_s": -0.38, "Vzz_1e21_V_per_m2": -3.57, "asymmetry": 0, "Vzz_axis": "along c"}}}, "ground_state": {"method": "r²SCAN", "program": "dft", "energy_above_hull_meV_per_atom": 70, "magnetic_order": "none"}, "notes_on_the_results": {"notes": ["The parameters are for atoms at rest. Velocities are for the γ ray of 77.3 keV. The splitting has the sign of eQVzz, for the ground level's tabulated quadrupole moment Q of +547 mb (Stone, IAEA, INDC(NDS)-0833, 2021).", "At Au the isomer shift comes out as +6.73 mm/s.", "At Au, a coarser mesh of k-points changes the quadrupole splitting by 0.07 mm/s.", "By Löwdin's projections in the DFT code, Au's d orbitals hold 9.63 electrons, and dxy + dx²−y² − (dxz + dyz)/2 − dz² is +0.03, with z along the axis of Vzz. These counts move charge from anions to cations, so they compare only between sites with like neighbours, and to about 0.03 electron. A positive imbalance makes Vzz more positive, but uneven p orbitals, which aren't counted, often outweigh it.", "The isomer shift is against a source in Pt, from the density at the nucleus by a straight line that is fitted to the measured shifts of 12 sites. It misses those by nearly a fifth of their range, so the shift isn't given as a value."]}, "run_times": {"this_property": ["r²SCAN single point with electric field gradients (5 atoms, 3,630 k-points): 60 s on 4 vCPUs (Intel Xeon).", "r²SCAN single point with electric field gradients on a coarser k-mesh as a check (5 atoms, 1,764 k-points): 26 s on 4 vCPUs (Intel Xeon).", "r²SCAN single point (5 atoms, 784 k-points): 28 s on 4 vCPUs (Intel Xeon).", "Together these used 7.6 vCPU-minutes."]}}